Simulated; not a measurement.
{"formula": "Rb2PuS3", "space_group": "C2/m", "property": "orbital make-up of the electronic states", "method": {"name": "r²SCAN+rVV10, with Löwdin's projections of the states", "program": "our DFT code", "known_error": "In our tests on 61 crystals, our DFT code and VASP agreed within 0.05 eV on a centre and 1 point on a share nine times in ten, but another choice of orbitals often changes a share by 10 to 60% of itself, and typically moves a centre by 0.1 eV, or by 0.3 for an early metal's d and 0.7 for a metal's p."}, "notes": ["Our DFT code projects the states on free atoms' orbitals, made orthogonal by Löwdin's method, and our own script averages over energy, so counts and shares are approximate.", "A shell's centre is the mean energy of the middle 80% of its filled states, over all its element's atoms, and its marks are the means around their 10% and 90% points. Its count includes its share of the bonds, so a formally empty shell has one too.", "Energies are from the valence-band top, and states are counted down to −12 eV, or −17 for Rb 4p, Pu 6d and S 3p. A shell may have gaps between its marks, so its centre is a mean and needn't be a level. Weight in a distant band can pull a mark far out, and the centre too.", "In reality the 5f states of Pu are much changed by spin–orbit coupling and by correlation, which are left out, so their figures are only a rough guide.", "The shares of the highest filled and the lowest empty state are means over any states that are degenerate with them. Those within 0.3 eV can differ, since a flatter band nearby can outweigh that state.", "The rest of the states lies in shells that aren't named, such as most elements' outer s, or in no orbital, as between the atoms. Most metals' empty p shells aren't projected on, so their neighbours' counts and shares take in part of that weight.", "The d shell of Pu is wide enough to take in part of the neighbours' states, so its weight in the filled states can be too high.", "These states are calculated without spin–orbit coupling, which would split Rb 4p.", "The remaining notes are on the crystal's structure and ground state.", "A partly filled 5f shell has several states in r²SCAN, and a calculation can end in one that is up to 0.1 eV per atom above the lowest, with another gap and another ranking of the magnetic orders.", "r²SCAN puts the filled 5f levels of plutonium too high and the empty ones too low, so the real gap may be much wider than r²SCAN's.", "With spin–orbit coupling a gap in r²SCAN+rVV10 is usually too narrow, so it needn't be nearer the real one than the gap without.", "r²SCAN+rVV10 can choose the wrong magnetic order, or give one to a crystal that really has none."], "caution": "The crystal's structure or ground state is in some doubt; see the notes after the results.", "values": {"filled_shells": {"Rb 4p": {"electrons_per_atom": 6.0, "centre_eV": -10.33, "lower_mark_eV": -11.0, "upper_mark_eV": -9.6}, "Pu 6d": {"electrons_per_atom": 2.4, "centre_eV": null, "lower_mark_eV": null, "upper_mark_eV": -1.3}, "Pu 5f": {"electrons_per_atom": 5.0, "centre_eV": -1.22, "lower_mark_eV": -2.0, "upper_mark_eV": -0.3}, "S 3p": {"electrons_per_atom": 4.8, "centre_eV": -1.57, "lower_mark_eV": -2.7, "upper_mark_eV": -0.6}}, "shares_within_0.3_eV_of_the_valence_band_top_percent": {"Pu 5f": 50, "S 3p": 46, "Pu 6d": 1, "the rest": 3}, "shares_within_0.3_eV_of_the_conduction_band_bottom_percent": {"Pu 5f": 86, "S 3p": 10, "Pu 6d": 2, "the rest": 2}, "shares_of_the_highest_filled_state_percent": {"S 3p": 61, "Pu 5f": 34, "Pu 6d": 2, "the rest": 4}, "shares_of_the_lowest_empty_state_percent": {"Pu 5f": 97, "S 3p": 2, "the rest": 1}, "other_spins_edge_below_the_valence_band_top_eV": 0.51, "other_spins_edge_above_the_conduction_band_bottom_eV": 1.32, "top_and_bottom_have_opposite_spins": false}, "structure": {"cell": {"a": 7.323, "b": 12.767, "c": 7.966, "beta": 108.41}, "sites": [["Rb", "2a", 0, 0, 0], ["Rb", "2d", 0, 0.5, 0.5], ["Rb", "4g", 0, 0.3499, 0], ["Pu", "4h", 0, 0.1679, 0.5], ["S", "4i", 0.1827, 0, 0.6931], ["S", "8j", 0.2398, 0.1929, 0.2998]], "relaxed_in": "r²SCAN+rVV10", "starting_structure": "a calculated one from the Alexandria database"}, "ground_state": {"method": "r²SCAN+rVV10", "program": "our DFT code", "energy_above_hull_meV_per_atom": 0, "magnetic_order": "ferromagnetic", "kind_of_order_is_decided_in_this_method": false}, "notes_on_the_results": {"notes": ["Part of Pu 6d lies far down, among the s bands, which pull its lower mark down to −11.6 eV, and can pull its centre too, which comes out at −4.02 eV, so neither is given as a value.", "The highest energy at which Rb 4p holds most of the states is −9.45 eV, and the next band begins 6.30 eV above that.", "The remaining notes are on the crystal's structure and ground state.", "The ground state's moments on plutonium are the spins alone, without the orbital moments that spin–orbit coupling brings. The real moments on plutonium, and their order, may be quite different, or they may vanish.", "The magnetic order is undecided, since the lowest states are too close to rank with confidence."]}, "run_times": {"this_property": ["Our DFT code, r²SCAN+rVV10 single point with density of states (12 atoms, 100 k-points, 648-point k-mesh for the density of states, spin-polarised): 87 s on 16 vCPUs (AMD EPYC)."]}}